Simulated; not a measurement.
{"formula": "C18H20N4NiO6", "space_group": "P-1", "property": "band gap", "method": {"name": "HSE06, without phonons or spin–orbit coupling", "program": "dft", "known_error": "In our tests on 44 magnetic insulators of 3d metals, HSE06 missed the measured gap, mostly an edge of absorption, by 0.7 eV on average, and was usually too wide."}, "notes": ["The least direct gap is taken within one spin.", "Excitations within a partly filled d shell can absorb light far below this gap.", "Coordinates of k are in the reciprocal axes of the conventional cell.", "The remaining notes are on the crystal's structure and ground state.", "r²SCAN+rVV10 can choose the wrong magnetic order, or give one to a crystal that really has none."], "caution": "The crystal's structure or ground state is in some doubt; see the notes after the results.", "values": {"band_gap_eV": 4.49, "gap_type": "indirect, but nearly direct", "valence_top_at": "zone-boundary point k = (0, 0, 0.5)", "conduction_bottom_at": "zone-boundary point k = (0.5, −0.5, 0)", "least_direct_gap_eV": 4.51, "least_direct_gap_at": "zone-boundary point k = (0.5, −0.5, 0)"}, "structure": {"cell": {"a": 6.825, "b": 8.489, "c": 8.704, "alpha": 100.89, "beta": 112.64, "gamma": 103.88}, "sites": [["N", "2i", 0.1317, 0.9873, 0.2497], ["N", "2i", 0.2637, 0.0652, 0.5393], ["H", "2i", 0.0715, 0.6474, 0.0701], ["H", "2i", 0.1674, 0.4453, 0.2361], ["H", "2i", 0.2752, 0.9765, 0.9022], ["H", "2i", 0.1806, 0.2366, 0.3939], ["H", "2i", 0.3148, 0.8494, 1.0087], ["H", "2i", 0.3166, 0.5347, 0.558], ["H", "2i", 0.3175, 0.1371, 0.6658], ["H", "2i", 0.3006, 0.526, 0.8607], ["H", "2i", 0.3748, 0.8263, 0.7245], ["H", "2i", 0.4843, 0.5354, 0.1735], ["Ni", "1a", 0, 0, 0], ["C", "2i", 0.1362, 0.6854, 0.2113], ["C", "2i", 0.1675, 0.8495, 0.3051], ["C", "2i", 0.1893, 0.5737, 0.3052], ["C", "2i", 0.191, 0.1116, 0.393], ["C", "2i", 0.2514, 0.8978, 0.4887], ["C", "2i", 0.2735, 0.6242, 0.4882], ["C", "2i", 0.3067, 0.7871, 0.5834], ["C", "2i", 0.3778, 0.2769, 0.0151], ["C", "2i", 0.4787, 0.5363, 0.9233], ["O", "2i", 0.1944, 0.8764, 0.9249], ["O", "2i", 0.2463, 0.2339, 0.0804], ["O", "2i", 0.4009, 0.1733, 0.9019]], "relaxed_in": "r²SCAN+rVV10", "starting_structure": "a measured one from the Crystallography Open Database"}, "ground_state": {"method": "r²SCAN+rVV10", "program": "dft", "energy_above_hull_meV_per_atom": 132, "band_gap_eV": 3.11, "magnetic_order": "ferromagnetic", "kind_of_order_is_decided_in_this_method": false}, "notes_on_the_results": {"notes": ["Both edges belong to the minority spin.", "The remaining notes are on the crystal's structure and ground state.", "The magnetic order is undecided, since the lowest states are too close to rank with confidence.", "The gap depends on the order: in r²SCAN+rVV10 and on the same k-points, another state, with opposed spins and no net moment, has a gap that is 0.14 eV wider."]}, "run_times": {"this_property": ["HSE06 single point with band energies (49 atoms, 18 k-points, bands at 9 k-points, spin-polarised): 98 s on 16 vCPUs (AMD EPYC)."]}}